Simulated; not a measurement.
{"formula": "C10H11Br3N4NiO", "space_group": "P-1", "property": "Bader charges", "method": {"name": "r²SCAN+rVV10, with Bader's analysis of the density", "program": "our DFT code", "known_error": "In our tests on over 100 crystals, our DFT code's and VASP's mean charges of an element differed by 0.01 e in the median, and by about 0.3 e at most, in perchlorates, where our DFT code's match a calculation with all the electrons."}, "notes": ["Sites are numbered by element in the order of the structure's list, and are given only where an element's atoms differ by 0.05 e or more.", "A Bader charge is not an oxidation state: in a salt it's usually smaller, and in an alloy it also counts how the atoms share the space.", "Our own script averages the atoms' charges, and gives any maximum of the density on a bond between two like atoms of a non-metal or metalloid to those atoms.", "The remaining notes are on the crystal's structure and ground state.", "Without a U, the gap in r²SCAN+rVV10 of a compound with moments on an open d shell can be several times too narrow.", "r²SCAN+rVV10 can choose the wrong magnetic order, or give one to a crystal that really has none."], "caution": "The crystal's structure or ground state is in some doubt; see the notes after the results.", "structure": {"cell": {"a": 8.117, "b": 9.351, "c": 10.509, "alpha": 90.38, "beta": 102.92, "gamma": 112.29}, "sites": [["Ni", "2i", 0.086, 0.1085, 0.1632], ["C", "2i", 0.0125, 0.387, 0.1834], ["C", "2i", 0.0795, 0.5134, 0.826], ["C", "2i", 0.2149, 0.4437, 0.248], ["C", "2i", 0.254, 0.818, 0.9222], ["C", "2i", 0.2653, 0.5702, 0.8865], ["C", "2i", 0.3547, 0.7258, 0.9363], ["C", "2i", 0.3706, 0.9364, 0.2464], ["C", "2i", 0.408, 0.866, 0.6265], ["C", "2i", 0.4232, 0.3188, 0.3225], ["C", "2i", 0.4501, 0.1765, 0.3155], ["O", "2i", 0.0059, 0.0545, 0.3373], ["N", "2i", 0.0745, 0.7632, 0.8641], ["N", "2i", 0.2708, 0.3146, 0.2512], ["N", "2i", 0.3124, 0.05, 0.2359], ["N", "2i", 0.4597, 0.0175, 0.6714], ["H", "2i", 0.0074, 0.3925, 0.7865], ["H", "2i", 0.0541, 0.0546, 0.6488], ["H", "2i", 0.0931, 0.1103, 0.4195], ["H", "2i", 0.2434, 0.4997, 0.3471], ["H", "2i", 0.2926, 0.5327, 0.1923], ["H", "2i", 0.2962, 0.8202, 0.1979], ["H", "2i", 0.3153, 0.9405, 0.9579], ["H", "2i", 0.338, 0.4932, 0.8936], ["H", "2i", 0.3873, 0.0877, 0.6466], ["H", "2i", 0.5002, 0.7747, 0.9836], ["H", "2i", 0.4727, 0.5779, 0.6167], ["Br", "2i", 0.144, 0.1587, 0.9351], ["Br", "2i", 0.1823, 0.7523, 0.5132], ["Br", "2i", 0.2822, 0.2774, 0.6037]], "relaxed_in": "r²SCAN+rVV10", "starting_structure": "a measured one from the Crystallography Open Database"}, "values": {"mean_charges_e": {"Ni": 1.18, "C": 0.4, "O": -1.22, "N": -1.3, "H": 0.22, "Br": -0.43}, "charges_of_unlike_sites_e": {"C1": 0.54, "C2": -0.02, "C3": 0.37, "C4": 0.51, "C5": -0.03, "C6": -0.04, "C7": 1.11, "C8": 0.41, "C9": 0.73, "C10": 0.47, "N1": -1.31, "N2": -1.28, "N3": -1.27, "N4": -1.33, "H1": 0.07, "H2": 0.6, "H3": 0.6, "H4": 0.07, "H5": 0.06, "H6": 0.13, "H7": 0.08, "H8": 0.09, "H9": 0.51, "H10": 0.1, "H11": 0.14, "Br1": -0.6, "Br2": 0.04, "Br3": -0.72}, "mean_basin_volumes_Å3": {"Ni": 9.6, "C": 9.9, "O": 16.6, "N": 13.2, "H": 5.6, "Br": 38.4}}, "ground_state": {"method": "r²SCAN+rVV10", "program": "our DFT code", "energy_above_hull_meV_per_atom": 236, "magnetic_order": "ferromagnetic", "kind_of_order_is_decided_in_this_method": false}, "notes_on_the_results": {"notes": ["The remaining notes are on the crystal's structure and ground state.", "Its volume ends 5% smaller than in the measured structure from which it began. The calculation leaves out thermal and zero-point expansion.", "The magnetic order is undecided, since the lowest states are too close to rank with confidence.", "The gap depends on the order: in r²SCAN+rVV10 and on the same k-points, another state, with opposed spins and no net moment, has a gap that is 0.05 eV wider."]}, "run_times": {"this_property": ["Our DFT code, r²SCAN+rVV10 single point with Bader charges (60 atoms, 72 k-points, spin-polarised): 93 s on 16 vCPUs (AMD EPYC)."]}}